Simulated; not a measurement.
{"series": "Co(tmeda)Cl* → Co(tmeda)* + Cl* (tmeda is tetramethylethylenediamine, C6H16N2), on the clean faces of conductors", "what_changes": "the face", "about": "These values are gathered from the members' own records, and the series may have further members that aren't given here. A pair of members is compared in the methods that have both. The methods disagree on it if two put it in opposite orders, each by more than any stated margin, and it's otherwise too close to tell if one is within that margin. Signs are counted likewise. A percentage is null where the mean size is within the margin. Agreement between methods doesn't show that they're right.", "quantities": [{"quantity": "the reaction's energy, in eV", "methods_and_checks": ["Plane-wave PAW DFT. rev-vdW-DF2 made the structures and vibrations, from starts that learned potentials proposed, and r²SCAN+rVV10, optB88-vdW and RPBE are single points on those structures. optB88-vdW is close kin to rev-vdW-DF2, so their agreement shows little, and RPBE has no dispersion, so it binds large fragments too weakly. A star marks what is adsorbed. Each fragment is alone in its cell on a clean face, where a film that grows is crowded and rough. Energies are electronic, with no zero-point energy unless they say so. Against 9 binding energies of H, O and small molecules on Ru, Rh and Ir, derived from measurements, the mean absolute error was 0.33 eV (29% of the mean size) in rev-vdW-DF2, 0.49 (43%) in r²SCAN+rVV10, 0.33 (29%) in optB88-vdW and 0.29 (25%) in RPBE. In rev-vdW-DF2, all of them were too strong. RPBE's error is mostly that of NH₃ and two alkanes, which it binds too weakly or not at all. In rev-vdW-DF2, 7 differences between them of over 0.2 eV (0.61 on average) were 25% off, and 100% had the right sign. So rev-vdW-DF2 missed our pass mark (0.2 eV and 25%, with differences under 50% off and 85% right in sign). Trends between faces are barely tested. No measured case had a halogen, a precursor or a large ligand, or was on Mo or a compound. In all 26 whole reactions that were checked against tabulated enthalpies (of metal halides, carbonyls and RuO₄), all four methods put the way from the gaseous precursor to the film too far uphill, by a mean 1.6 to 1.9 eV a molecule (47% to 57% of the mean size). Their spread doesn't show this error, and how it's shared among the steps is unknown."], "members": [{"member": "Co(0001)", "note": "Co(tmeda)Cl* has a pose 0.29 eV lower in rev-vdW-DF2 that counts as broken, though its Co–Cl distance is only 2.90 Å, so its energy depends on where a bond is taken to end.", "rev-vdW-DF2": -0.46, "r²SCAN+rVV10": -0.55, "optB88-vdW": -0.43}, {"member": "CoAl(110)", "note": "Co(tmeda)Cl* has a moment, but r²SCAN+rVV10 would make the whole slab a magnet. So that method ran without spin, and its energy includes rev-vdW-DF2's change with spin, of -0.22 eV. Co(tmeda)* has a moment, but r²SCAN+rVV10 would make the whole slab a magnet. So that method ran without spin, and its energy includes rev-vdW-DF2's change with spin, of -0.63 eV. Co(tmeda)* has a moment in RPBE that differs from rev-vdW-DF2's by over 2 μB, so that energy may include the slab's own magnetism.", "rev-vdW-DF2": -0.73, "optB88-vdW": -0.66, "RPBE": -0.79}, {"member": "CoSi(100)", "rev-vdW-DF2": 0.52, "r²SCAN+rVV10": 0.57, "optB88-vdW": 0.53, "RPBE": 0.33}, {"member": "CoSi₂(110)", "rev-vdW-DF2": -0.63, "r²SCAN+rVV10": -0.7, "optB88-vdW": -0.45, "RPBE": -0.44}, {"member": "CoSi₂(111)", "rev-vdW-DF2": -0.38, "r²SCAN+rVV10": -0.41, "optB88-vdW": -0.35, "RPBE": -0.45}]}, {"quantity": "the barrier, as the rise from the reactants to the highest of them, the top and the products, in eV", "methods_and_checks": ["Plane-wave PAW DFT. rev-vdW-DF2 made the structures and vibrations, from starts that learned potentials proposed, and r²SCAN+rVV10, optB88-vdW and RPBE are single points on those structures. optB88-vdW is close kin to rev-vdW-DF2, so their agreement shows little, and RPBE has no dispersion, so it binds large fragments too weakly. A star marks what is adsorbed. Each fragment is alone in its cell on a clean face, where a film that grows is crowded and rough. Energies are electronic, with no zero-point energy unless they say so. Against 15 barriers of small molecules on Ru, Rh, Ir and NiAl, derived from measurements (three are those of functionals that match molecular beams, one of them RPBE), the mean absolute error was 0.41 eV (46% of the mean size) in rev-vdW-DF2, 0.50 (55%) in r²SCAN+rVV10, 0.35 (39%) in optB88-vdW and 0.16 (18%) in RPBE. On average rev-vdW-DF2 put the 7 from the gas 0.56 eV (77%) too low, the 5 splittings on the surface 0.29 eV (31%) too low and the 3 recombinations 0.28 eV (22%) too high. In rev-vdW-DF2, 29 differences between them of over 0.2 eV (0.87 on average) were 58% off, and 86% had the right sign. So rev-vdW-DF2 missed our pass mark (0.2 eV and 25%, with differences under 50% off and 85% right in sign). RPBE met it. Trends between faces are barely tested. No measured case had a halogen, a precursor or a large ligand, or was on Mo or a silicide. In all 26 whole reactions that were checked against tabulated enthalpies (of metal halides, carbonyls and RuO₄), all four methods put the way from the gaseous precursor to the film too far uphill, by a mean 1.6 to 1.9 eV a molecule (47% to 57% of the mean size). Their spread doesn't show this error, and how it's shared among the steps is unknown."]}]}